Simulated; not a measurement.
{"formula": "CsPm(SO4)2", "space_group": "P-3", "property": "refractive index and optical absorption", "method": {"name": "r²SCAN by independent particles, moved to HSE06's gap, without excitons, local fields, phonons or spin–orbit coupling", "program": "our DFT code", "known_error": "We have no test with 4f electrons held in the core, and in our tests on 54 other crystals with direct gaps over 1.2 eV, it missed the refractive index measured below the gap by 3% on average."}, "notes": ["The 4f electrons of Pm are held in the core, so every transition from or to them is missing, and the real crystal can absorb light below these onsets.", "The onsets share the error of HSE06's gap. In our tests on 19 crystals other than halides to which it gave over 6 eV, HSE06 missed the measured gap, mostly an edge of absorption, by 0.65 eV on average, and was usually too narrow.", "The remaining notes are on the crystal's structure and ground state.", "Pm is calculated as trivalent, with its 4f electrons held in the core, so their moment and levels are left out. Its PAW file is pslibrary's, regenerated with an added f projector that was set by agreement with VASP.", "The gap in r²SCAN is usually too narrow, but the 4f levels that are left out, above all Pr's and Tb's, can really lie inside a wide gap, and make the real one narrower still."], "values": {"refractive_index_at_long_wavelengths": 1.55, "electronic_permittivity": 2.4, "refractive_index_at_589_nm": 1.56, "refractive_index_at_589_nm_by_polarisation": {"across c": 1.56, "along c": 1.57}, "birefringence_at_long_wavelengths": 0.016, "birefringence_at_589_nm": 0.017, "abbe_number": 67, "onset_of_direct_absorption_at_1_per_μm_eV": 7.29, "onset_above_band_gap_eV": 0.01, "onset_of_direct_absorption_at_10_per_μm_eV": 7.4, "direct_absorption_at_589_nm_per_μm": 0, "efficiency_of_an_ideal_solar_cell_0.5_μm_thick_by_direct_absorption_percent": 0.0}, "structure": {"cell": {"a": 5.404, "c": 8.795}, "sites": [["Cs", "1a", 0, 0, 0], ["Pm", "1b", 0, 0, 0.5], ["S", "2d", "1/3", "2/3", 0.2776], ["O", "2d", "1/3", "2/3", 0.1129], ["O", "6g", 0.1153, 0.3826, 0.3379]], "relaxed_in": "r²SCAN", "starting_structure": "a calculated one from the Alexandria database"}, "ground_state": {"method": "r²SCAN", "program": "our DFT code", "energy_above_hull_meV_per_atom": 0, "magnetic_order_without_4f_moments": "none"}, "notes_on_the_results": {"notes": ["Every transition is moved up by 1.16 eV, which makes the least direct gap 7.29 eV, as in HSE06. That is also its band gap.", "The transition across r²SCAN's least direct gap, at Γ, is allowed: its Kane energy 2|p|²/m is 1.28 eV, as a mean over polarisations (1.9 across c and 0.00 along c). That is summed over the 2 transitions within about 0.03 eV of the lowest.", "Some polarisation reaches 1 per μm at 7.29 eV, and at 7.37 eV all of them do, a spread of 0.09 eV. By axis, it is first reached at 7.29 eV across c and 7.37 eV along c.", "Up to 14 eV, the mean ε₂, smoothed by 0.1 eV, has peaks of 1.6 at 8.1 eV, 2.8 at 10.2 eV and 3.0 at 11.6 eV."]}, "run_times": {"this_property": ["Our DFT code, HSE06 single point (12 atoms, 24 k-points): 42 s on 16 vCPUs (Intel Xeon).", "Our DFT code, r²SCAN single point with independent-particle optics (12 atoms, 81 k-points, 93 bands, k·p interpolation between the k-points): 69 s on 4 vCPUs (Intel Xeon).", "Our DFT code, r²SCAN single point with independent-particle optics (12 atoms, 81 k-points, 1 k-point for the optics, 35 empty bands): 24 s on 4 vCPUs (Intel Xeon).", "Together these used 17 vCPU-minutes."]}}